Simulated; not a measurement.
{"material": "amorphous Ga₀.₆Hf₀.₄O₁.₇ on 4H-SiC", "family": "amorphous insulators on GaN and silicon carbide", "design": {"channel": "4H-SiC", "host": "Ga", "guest": "Hf", "share": 0.4, "nitrogen": 0}, "what": "one periodic stack of amorphous Ga₀.₆Hf₀.₄O₁.₇ and 4H-SiC(0001), with two interfaces", "formula": "Ga24Hf16C120H24O80Si120", "method": "Quenched from the melt with the learned potential PET-MAD, and partly relaxed in r²SCAN with the channel's inner planes held. The barriers use this stack's line-up, HSE06 edges for the channel, and dielectric-dependent PBE0 edges for the vibrating glass. The channel is two mirrored halves, whose backs are capped with hydrogen and face each other across a gap.", "check_against_measurements": {"summary": "Barriers for holes were compared with 18 photoemission values from three groups, mostly of simple oxides on GaN. A change of insulator within one group's values was 0.63 eV off, against 1.03 eV for predicting no change, but among the metal oxides alone it was hardly better than predicting no change. Barriers for electrons failed the same check (1.6 eV off, no better than no change), and oxynitrides, the interface's own dipole and the other properties are unchecked.", "properties": {"barrier for holes": {"bar": "missed, with an error in a change of 0.63 eV, where 0.5 was allowed and predicting no change gives 1.03", "least_change_taken_as_resolved": "0.65 eV"}}, "failed": {"barrier for electrons": "an error in a change of 1.63 eV, against a bar of 0.50 and 1.60 for predicting no change"}}, "known_limit": "Against 12 measured cases on GaN and SiC, ten of this method's conduction edges were within about 0.8 eV, as often high as low. MgO's was about 3 eV too low, and that of an oxide of Al and Ti 1.5 eV too high. So a change in the barrier for electrons between insulators was no better than predicting none.", "caveats": ["By our own rule, a cell is partly crystallised if its cations' strongest Bragg peak is over half a perfect crystal's. Glassy ones have 0.15 to 0.4 of it, and some lie between.", "The hybrid's gaps of these glasses can miss those of real films by about 2 eV either way. Silica's is 9.9 eV against a measured 8.9 (Afanas'ev and Stesmans, 2000), and MgO's barriers on GaN are 2.3 eV for holes and 0.1 for electrons, against a measured 1.2 and 2.8 (Supardan and colleagues, 2019)."], "quench_ps": 13.8, "partly_crystallised": false, "strongest_bragg_peak_of_the_cations": 0.403, "barriers_ev": {"electrons": 0.091, "holes": 2.1}, "r2scan_gap_at_one_k_point_ev": 2.407, "largest_force_left_ev_angstrom": 0.057, "structure_from_learned_potential": {"lattice_angstrom": [[9.228, 5.328, 0.0], [-9.228, 5.328, 0.0], [0.0, 0.0, 44.92]], "sites_fractional": [["Si", 0.0003, 0.5066, 0.612], ["Si", 0.1667, 0.8393, 0.6097], ["Si", 0.0014, 0.0046, 0.6094], ["Si", 0.1639, 0.3336, 0.6111], ["Si", 0.3301, 0.6728, 0.6078], ["Si", 0.336, 0.1703, 0.6106], ["Si", 0.4987, 0.5046, 0.6091], ["Si", 0.6648, 0.8374, 0.6093], ["Si", 0.5013, 0.005, 0.611], ["Si", 0.668, 0.3418, 0.6124], ["Si", 0.835, 0.6723, 0.6114], ["Si", 0.8308, 0.1687, 0.6101], ["C", 0.163, 0.6706, 0.5958], ["C", 0.3344, 0.0039, 0.5963], ["C", 0.169, 0.1699, 0.5962], ["C", 0.3311, 0.503, 0.5962], ["C", 0.4998, 0.8385, 0.5953], ["C", 0.501, 0.3377, 0.5968], ["C", 0.6674, 0.6704, 0.5965], ["C", 0.8334, 0.0028, 0.5958], ["C", 0.6658, 0.1733, 0.597], ["C", 0.8336, 0.5044, 0.5974], ["C", 0.9995, 0.8369, 0.5962], ["C", 0.9989, 0.3381, 0.5973], ["Si", 0.1653, 0.6669, 0.5539], ["Si", 0.3335, 0.0006, 0.5542], ["Si", 0.1673, 0.1672, 0.5542], ["Si", 0.3327, 0.5001, 0.5541], ["Si", 0.5001, 0.8347, 0.5537], ["Si", 0.5004, 0.3338, 0.5544], ["Si", 0.6671, 0.6673, 0.5542], ["Si", 0.8333, 0.0004, 0.554], ["Si", 0.6664, 0.1683, 0.5547], ["Si", 0.8333, 0.5003, 0.5548], ["Si", 0.9997, 0.8337, 0.5541], ["Si", 0.9997, 0.3345, 0.5548], ["C", 0.1667, 0.5, 0.5401], ["C", 0.3333, 0.8333, 0.5401], ["C", 0.1667, 1.0, 0.5401], ["C", 0.3333, 0.3333, 0.5401], ["C", 0.5, 0.6667, 0.5401], ["C", 0.5, 0.1667, 0.5401], ["C", 0.6667, 0.5, 0.5401], ["C", 0.8333, 0.8333, 0.5401], ["C", 0.6667, 1.0, 0.5401], ["C", 0.8333, 0.3333, 0.5401], ["C", 0.0, 0.6667, 0.5401], ["C", 0.0, 0.1667, 0.5401], ["Si", 0.1667, 0.5, 0.498], ["Si", 0.3333, 0.8333, 0.498], ["Si", 0.1667, 1.0, 0.498], ["Si", 0.3333, 0.3333, 0.498], ["Si", 0.5, 0.6667, 0.498], ["Si", 0.5, 0.1667, 0.498], ["Si", 0.6667, 0.5, 0.498], ["Si", 0.8333, 0.8333, 0.498], ["Si", 0.6667, 1.0, 0.498], ["Si", 0.8333, 0.3333, 0.498], ["Si", 0.0, 0.6667, 0.498], ["Si", 0.0, 0.1667, 0.498], ["C", 0.1667, 0.6667, 0.4839], ["C", 0.3333, 0.0, 0.4839], ["C", 0.1667, 0.1667, 0.4839], ["C", 0.3333, 0.5, 0.4839], ["C", 0.5, 0.8333, 0.4839], ["C", 0.5, 0.3333, 0.4839], ["C", 0.6667, 0.6667, 0.4839], ["C", 0.8333, 0.0, 0.4839], ["C", 0.6667, 0.1667, 0.4839], ["C", 0.8333, 0.5, 0.4839], ["C", 0.0, 0.8333, 0.4839], ["C", 0.0, 0.3333, 0.4839], ["Si", 0.1667, 0.6667, 0.4419], ["Si", 0.3333, 0.0, 0.4419], ["Si", 0.1667, 0.1667, 0.4419], ["Si", 0.3333, 0.5, 0.4419], ["Si", 0.5, 0.8333, 0.4419], ["Si", 0.5, 0.3333, 0.4419], ["Si", 0.6667, 0.6667, 0.4419], ["Si", 0.8333, 0.0, 0.4419], ["Si", 0.6667, 0.1667, 0.4419], ["Si", 0.8333, 0.5, 0.4419], ["Si", 0.0, 0.8333, 0.4419], ["Si", 0.0, 0.3333, 0.4419], ["C", 1.0, 0.5, 0.428], ["C", 0.1667, 0.8333, 0.428], ["C", 0.0, 0.0, 0.428], ["C", 0.1667, 0.3333, 0.428], ["C", 0.3333, 0.6667, 0.428], ["C", 0.3333, 0.1667, 0.428], ["C", 0.5, 0.5, 0.428], ["C", 0.6667, 0.8333, 0.428], ["C", 0.5, 1.0, 0.428], ["C", 0.6667, 0.3333, 0.428], ["C", 0.8333, 0.6667, 0.428], ["C", 0.8333, 0.1667, 0.428], ["Si", 1.0, 0.5, 0.3859], ["Si", 0.1667, 0.8333, 0.3859], ["Si", 0.0, 0.0, 0.3859], ["Si", 0.1667, 0.3333, 0.3859], ["Si", 0.3333, 0.6667, 0.3859], ["Si", 0.3333, 0.1667, 0.3859], ["Si", 0.5, 0.5, 0.3859], ["Si", 0.6667, 0.8333, 0.3859], ["Si", 0.5, 1.0, 0.3859], ["Si", 0.6667, 0.3333, 0.3859], ["Si", 0.8333, 0.6667, 0.3859], ["Si", 0.8333, 0.1667, 0.3859], ["C", 0.1667, 0.6667, 0.3718], ["C", 0.3333, 0.0, 0.3718], ["C", 0.1667, 0.1667, 0.3718], ["C", 0.3333, 0.5, 0.3718], ["C", 0.5, 0.8333, 0.3718], ["C", 0.5, 0.3333, 0.3718], ["C", 0.6667, 0.6667, 0.3718], ["C", 0.8333, 0.0, 0.3718], ["C", 0.6667, 0.1667, 0.3718], ["C", 0.8333, 0.5, 0.3718], ["C", 0.0, 0.8333, 0.3718], ["C", 0.0, 0.3333, 0.3718], ["H", 0.1667, 0.6667, 0.348], ["H", 0.3333, 0.0, 0.348], ["H", 0.1667, 0.1667, 0.348], ["H", 0.3333, 0.5, 0.348], ["H", 0.5, 0.8333, 0.348], ["H", 0.5, 0.3333, 0.348], ["H", 0.6667, 0.6667, 0.348], ["H", 0.8333, 0.0, 0.348], ["H", 0.6667, 0.1667, 0.348], ["H", 0.8333, 0.5, 0.348], ["H", 0.0, 0.8333, 0.348], ["H", 0.0, 0.3333, 0.348], ["Si", 0.0004, 0.5017, 0.9982], ["Si", 0.1695, 0.8344, 0.9999], ["Si", 0.9994, 0.9975, 0.9999], ["Si", 0.1697, 0.335, 0.9996], ["Si", 0.3359, 0.6679, 0.0018], ["Si", 0.3318, 0.1659, 0.9992], ["Si", 0.5045, 0.4981, 0.003], ["Si", 0.6672, 0.8305, 0.001], ["Si", 0.5024, 0.9986, 0.9995], ["Si", 0.6618, 0.3257, 0.9982], ["Si", 0.8362, 0.6656, 0.0016], ["Si", 0.8359, 0.166, 0.9988], ["C", 0.1679, 0.6665, 0.0138], ["C", 0.3359, 0.0009, 0.0133], ["C", 0.1657, 0.1659, 0.0134], ["C", 0.3361, 0.5002, 0.0146], ["C", 0.5025, 0.8336, 0.0145], ["C", 0.499, 0.3295, 0.0143], ["C", 0.6702, 0.6665, 0.015], ["C", 0.8336, 0.998, 0.0137], ["C", 0.6685, 0.1646, 0.0134], ["C", 0.8312, 0.4957, 0.0131], ["C", 0.002, 0.833, 0.0144], ["C", 0.0024, 0.3354, 0.0126], ["Si", 0.1664, 0.6664, 0.0559], ["Si", 0.3339, 0.0004, 0.0557], ["Si", 0.1665, 0.1666, 0.0557], ["Si", 0.3332, 0.4996, 0.0565], ["Si", 0.5006, 0.834, 0.0564], ["Si", 0.4997, 0.332, 0.0561], ["Si", 0.6677, 0.667, 0.0568], ["Si", 0.8334, 0.9999, 0.0559], ["Si", 0.667, 0.1665, 0.0555], ["Si", 0.8328, 0.4986, 0.0555], ["Si", 0.0005, 0.8335, 0.0562], ["Si", 0.0003, 0.334, 0.0553], ["C", 0.1667, 0.5, 0.0699], ["C", 0.3333, 0.8333, 0.0699], ["C", 0.1667, 1.0, 0.0699], ["C", 0.3333, 0.3333, 0.0699], ["C", 0.5, 0.6667, 0.0699], ["C", 0.5, 0.1667, 0.0699], ["C", 0.6667, 0.5, 0.0699], ["C", 0.8333, 0.8333, 0.0699], ["C", 0.6667, 1.0, 0.0699], ["C", 0.8333, 0.3333, 0.0699], ["C", 0.0, 0.6667, 0.0699], ["C", 0.0, 0.1667, 0.0699], ["Si", 0.1667, 0.5, 0.1121], ["Si", 0.3333, 0.8333, 0.1121], ["Si", 0.1667, 1.0, 0.1121], ["Si", 0.3333, 0.3333, 0.1121], ["Si", 0.5, 0.6667, 0.1121], ["Si", 0.5, 0.1667, 0.1121], ["Si", 0.6667, 0.5, 0.1121], ["Si", 0.8333, 0.8333, 0.1121], ["Si", 0.6667, 1.0, 0.1121], ["Si", 0.8333, 0.3333, 0.1121], ["Si", 0.0, 0.6667, 0.1121], ["Si", 0.0, 0.1667, 0.1121], ["C", 0.1667, 0.6667, 0.1261], ["C", 0.3333, 0.0, 0.1261], ["C", 0.1667, 0.1667, 0.1261], ["C", 0.3333, 0.5, 0.1261], ["C", 0.5, 0.8333, 0.1261], ["C", 0.5, 0.3333, 0.1261], ["C", 0.6667, 0.6667, 0.1261], ["C", 0.8333, 0.0, 0.1261], ["C", 0.6667, 0.1667, 0.1261], ["C", 0.8333, 0.5, 0.1261], ["C", 0.0, 0.8333, 0.1261], ["C", 0.0, 0.3333, 0.1261], ["Si", 0.1667, 0.6667, 0.1682], ["Si", 0.3333, 0.0, 0.1682], ["Si", 0.1667, 0.1667, 0.1682], ["Si", 0.3333, 0.5, 0.1682], ["Si", 0.5, 0.8333, 0.1682], ["Si", 0.5, 0.3333, 0.1682], ["Si", 0.6667, 0.6667, 0.1682], ["Si", 0.8333, 0.0, 0.1682], ["Si", 0.6667, 0.1667, 0.1682], ["Si", 0.8333, 0.5, 0.1682], ["Si", 0.0, 0.8333, 0.1682], ["Si", 0.0, 0.3333, 0.1682], ["C", 1.0, 0.5, 0.1821], ["C", 0.1667, 0.8333, 0.1821], ["C", 0.0, 0.0, 0.1821], ["C", 0.1667, 0.3333, 0.1821], ["C", 0.3333, 0.6667, 0.1821], ["C", 0.3333, 0.1667, 0.1821], ["C", 0.5, 0.5, 0.1821], ["C", 0.6667, 0.8333, 0.1821], ["C", 0.5, 1.0, 0.1821], ["C", 0.6667, 0.3333, 0.1821], ["C", 0.8333, 0.6667, 0.1821], ["C", 0.8333, 0.1667, 0.1821], ["Si", 1.0, 0.5, 0.2242], ["Si", 0.1667, 0.8333, 0.2242], ["Si", 0.0, 0.0, 0.2242], ["Si", 0.1667, 0.3333, 0.2242], ["Si", 0.3333, 0.6667, 0.2242], ["Si", 0.3333, 0.1667, 0.2242], ["Si", 0.5, 0.5, 0.2242], ["Si", 0.6667, 0.8333, 0.2242], ["Si", 0.5, 1.0, 0.2242], ["Si", 0.6667, 0.3333, 0.2242], ["Si", 0.8333, 0.6667, 0.2242], ["Si", 0.8333, 0.1667, 0.2242], ["C", 0.1667, 0.6667, 0.2382], ["C", 0.3333, 0.0, 0.2382], ["C", 0.1667, 0.1667, 0.2382], ["C", 0.3333, 0.5, 0.2382], ["C", 0.5, 0.8333, 0.2382], ["C", 0.5, 0.3333, 0.2382], ["C", 0.6667, 0.6667, 0.2382], ["C", 0.8333, 0.0, 0.2382], ["C", 0.6667, 0.1667, 0.2382], ["C", 0.8333, 0.5, 0.2382], ["C", 0.0, 0.8333, 0.2382], ["C", 0.0, 0.3333, 0.2382], ["H", 0.1667, 0.6667, 0.2621], ["H", 0.3333, 0.0, 0.2621], ["H", 0.1667, 0.1667, 0.2621], ["H", 0.3333, 0.5, 0.2621], ["H", 0.5, 0.8333, 0.2621], ["H", 0.5, 0.3333, 0.2621], ["H", 0.6667, 0.6667, 0.2621], ["H", 0.8333, 0.0, 0.2621], ["H", 0.6667, 0.1667, 0.2621], ["H", 0.8333, 0.5, 0.2621], ["H", 0.0, 0.8333, 0.2621], ["H", 0.0, 0.3333, 0.2621], ["O", 0.1713, 0.8481, 0.6469], ["Hf", 0.4726, 0.676, 0.6716], ["O", 0.2082, 0.4134, 0.804], ["O", 0.2943, 0.6968, 0.9053], ["O", 0.2523, 0.7162, 0.8041], ["O", 0.5468, 0.8407, 0.6982], ["O", 0.1151, 0.3549, 0.7432], ["O", 0.0038, 0.5279, 0.6492], ["O", 0.273, 0.2922, 0.6953], ["O", 0.6581, 0.8119, 0.9637], ["O", 0.9793, 0.6899, 0.7929], ["O", 0.0524, 0.1326, 0.9135], ["O", 0.2665, 0.5964, 0.6956], ["Ga", 0.6762, 0.6619, 0.9444], ["O", 0.0834, 0.5188, 0.8547], ["Hf", 0.4425, 0.8585, 0.8272], ["O", 0.1339, 0.0979, 0.7642], ["O", 0.6469, 0.834, 0.6457], ["Ga", 0.5476, 0.1084, 0.7365], ["O", 0.386, 0.358, 0.7454], ["O", 0.4873, 0.622, 0.9199], ["Hf", 0.4947, 0.8303, 0.933], ["O", 0.3981, 0.1147, 0.7588], ["O", 0.5011, 0.0078, 0.6474], ["Ga", 0.1633, 0.6837, 0.673], ["Hf", 0.8021, 0.9611, 0.8334], ["Ga", 0.8521, 0.8925, 0.7301], ["O", 0.7711, 0.3939, 0.8212], ["O", 0.8463, 0.6796, 0.648], ["O", 0.2778, 0.0292, 0.9131], ["O", 0.811, 0.799, 0.8085], ["Ga", 0.2502, 0.8549, 0.8967], ["Ga", 0.0075, 0.6787, 0.9448], ["O", 0.4432, 0.1626, 0.702], ["Ga", 0.1128, 0.7432, 0.8271], ["O", 0.9633, 0.4453, 0.7671], ["O", 0.3656, 0.6119, 0.7495], ["Hf", 0.8932, 0.2654, 0.7337], ["O", 0.5999, 0.512, 0.8469], ["Ga", 0.0938, 0.1699, 0.6742], ["O", 0.3254, 0.1634, 0.9626], ["Hf", 0.4112, 0.476, 0.824], ["O", 0.8424, 0.1632, 0.9631], ["Ga", 0.8925, 0.0702, 0.936], ["O", 0.3305, 0.2553, 0.8129], ["O", 0.9445, 0.1651, 0.6974], ["Hf", 0.1795, 0.5479, 0.7734], ["Ga", 0.154, 0.2257, 0.7946], ["O", 0.9268, 0.6701, 0.8471], ["Hf", 0.9516, 0.6075, 0.7415], ["O", 0.4144, 0.6632, 0.8404], ["Ga", 0.8946, 0.7488, 0.8809], ["O", 0.3519, 0.6694, 0.9648], ["O", 0.8369, 0.6699, 0.964], ["Ga", 0.3565, 0.0122, 0.67], ["O", 0.6735, 0.4772, 0.7036], ["O", 0.8573, 0.8881, 0.8675], ["O", 0.3306, 0.4447, 0.8711], ["O", 0.2937, 0.8549, 0.6954], ["Ga", 0.8367, 0.5059, 0.6765], ["O", 0.9995, 0.52, 0.962], ["O", 0.7074, 0.198, 0.7645], ["O", 0.007, 0.005, 0.6461], ["Hf", 0.2694, 0.1495, 0.7289], ["Ga", 0.9142, 0.3816, 0.8422], ["O", 0.833, 0.0344, 0.7507], ["Ga", 0.2667, 0.5832, 0.8712], ["O", 0.3212, 0.6804, 0.6441], ["O", 0.9606, 0.8189, 0.7457], ["O", 0.1578, 0.3206, 0.6467], ["O", 0.7321, 0.6376, 0.9065], ["O", 0.7083, 0.9654, 0.9169], ["Ga", 0.9771, 0.8463, 0.6739], ["O", 0.8298, 0.1903, 0.8314], ["O", 0.5145, 0.5076, 0.966], ["Hf", 0.5816, 0.5405, 0.7449], ["O", 0.9962, 0.0727, 0.8123], ["Ga", 0.1654, 0.0824, 0.935], ["O", 0.99, 0.6887, 0.6942], ["O", 0.3546, 0.1728, 0.6477], ["O", 0.0389, 0.7511, 0.9064], ["O", 0.6683, 0.7561, 0.7464], ["Hf", 0.7379, 0.0161, 0.6799], ["Ga", 0.3489, 0.504, 0.9485], ["Hf", 0.5261, 0.4937, 0.8887], ["O", 0.1605, 0.8322, 0.9638], ["O", 0.6927, 0.1344, 0.7091], ["Ga", 0.6545, 0.0622, 0.8886], ["O", 0.6741, 0.2308, 0.8999], ["Ga", 0.3559, 0.767, 0.7245], ["O", 0.4831, 0.5413, 0.702], ["Hf", 0.7624, 0.5826, 0.8098], ["O", 0.269, 0.8323, 0.8559], ["O", 0.6188, 0.948, 0.8567], ["Hf", 0.0067, 0.9013, 0.7877], ["Hf", 0.5043, 0.1719, 0.9289], ["O", 0.824, 0.8732, 0.6907], ["O", 0.1908, 0.349, 0.9629], ["O", 0.9956, 0.9941, 0.963], ["Ga", 0.2833, 0.4502, 0.7201], ["O", 0.5573, 0.5474, 0.7921], ["O", 0.1664, 0.6911, 0.7443], ["Hf", 0.4963, 0.3669, 0.6786], ["O", 0.749, 0.5296, 0.7636], ["O", 0.4729, 0.325, 0.9111], ["Ga", 0.3588, 0.1061, 0.7995], ["O", 0.4986, 0.9841, 0.9628], ["O", 0.8152, 0.1495, 0.6456], ["Ga", 0.6954, 0.2055, 0.8046], ["O", 0.4966, 0.5093, 0.6462], ["O", 0.4833, 0.9168, 0.7501], ["O", 0.6251, 0.9038, 0.8026], ["O", 0.6701, 0.3677, 0.6499], ["O", 0.5031, 0.0813, 0.8165], ["O", 0.6332, 0.2995, 0.9628], ["O", 0.1217, 0.017, 0.6967], ["Ga", 0.6403, 0.9016, 0.7621], ["O", 0.8977, 0.4337, 0.7112], ["O", 0.1856, 0.943, 0.8101], ["O", 0.4648, 0.9663, 0.9067]]}, "structure_after_r2scan": {"lattice_angstrom": [[9.228, 5.328, 0.0], [-9.228, 5.328, 0.0], [0.0, 0.0, 44.92]], "sites_fractional": [["Si", 0.0002, 0.5041, 0.6116], ["Si", 0.1662, 0.8376, 0.6095], ["Si", 0.0008, 0.0028, 0.6092], ["Si", 0.1637, 0.3317, 0.611], ["Si", 0.3303, 0.671, 0.6078], ["Si", 0.3355, 0.1685, 0.6104], ["Si", 0.4985, 0.5023, 0.6089], ["Si", 0.6645, 0.8352, 0.609], ["Si", 0.5005, 0.0031, 0.6108], ["Si", 0.668, 0.3397, 0.6119], ["Si", 0.835, 0.6705, 0.6111], ["Si", 0.8302, 0.1662, 0.6101], ["C", 0.1633, 0.6692, 0.5958], ["C", 0.3337, 0.0021, 0.5962], ["C", 0.1686, 0.1684, 0.5961], ["C", 0.3309, 0.5016, 0.5963], ["C", 0.4995, 0.8368, 0.5953], ["C", 0.5006, 0.336, 0.5967], ["C", 0.6672, 0.6685, 0.5964], ["C", 0.833, 0.0011, 0.5958], ["C", 0.6657, 0.1715, 0.597], ["C", 0.8338, 0.5028, 0.5972], ["C", 0.9994, 0.8355, 0.596], ["C", 0.9985, 0.3359, 0.5973], ["Si", 0.1654, 0.6668, 0.5539], ["Si", 0.3333, 0.0003, 0.5542], ["Si", 0.1672, 0.1669, 0.5542], ["Si", 0.3326, 0.4998, 0.5541], ["Si", 0.5001, 0.8344, 0.5537], ["Si", 0.5002, 0.3334, 0.5543], ["Si", 0.6671, 0.667, 0.5542], ["Si", 0.8332, 1.0, 0.554], ["Si", 0.6664, 0.1679, 0.5546], ["Si", 0.8333, 0.5, 0.5547], ["Si", 0.9997, 0.8334, 0.5541], ["Si", 0.9995, 0.334, 0.5547], ["C", 0.1667, 0.5, 0.5401], ["C", 0.3333, 0.8333, 0.5401], ["C", 0.1667, 1.0, 0.5401], ["C", 0.3333, 0.3333, 0.5401], ["C", 0.5, 0.6667, 0.5401], ["C", 0.5, 0.1667, 0.5401], ["C", 0.6667, 0.5, 0.5401], ["C", 0.8333, 0.8333, 0.5401], ["C", 0.6667, 1.0, 0.5401], ["C", 0.8333, 0.3333, 0.5401], ["C", 0.0, 0.6667, 0.5401], ["C", 0.0, 0.1667, 0.5401], ["Si", 0.1667, 0.5, 0.498], ["Si", 0.3333, 0.8333, 0.498], ["Si", 0.1667, 1.0, 0.498], ["Si", 0.3333, 0.3333, 0.498], ["Si", 0.5, 0.6667, 0.498], ["Si", 0.5, 0.1667, 0.498], ["Si", 0.6667, 0.5, 0.498], ["Si", 0.8333, 0.8333, 0.498], ["Si", 0.6667, 1.0, 0.498], ["Si", 0.8333, 0.3333, 0.498], ["Si", 0.0, 0.6667, 0.498], ["Si", 0.0, 0.1667, 0.498], ["C", 0.1667, 0.6667, 0.4839], ["C", 0.3333, 0.0, 0.4839], ["C", 0.1667, 0.1667, 0.4839], ["C", 0.3333, 0.5, 0.4839], ["C", 0.5, 0.8333, 0.4839], ["C", 0.5, 0.3333, 0.4839], ["C", 0.6667, 0.6667, 0.4839], ["C", 0.8333, 0.0, 0.4839], ["C", 0.6667, 0.1667, 0.4839], ["C", 0.8333, 0.5, 0.4839], ["C", 0.0, 0.8333, 0.4839], ["C", 0.0, 0.3333, 0.4839], ["Si", 0.1667, 0.6667, 0.4419], ["Si", 0.3333, 0.0, 0.4419], ["Si", 0.1667, 0.1667, 0.4419], ["Si", 0.3333, 0.5, 0.4419], ["Si", 0.5, 0.8333, 0.4419], ["Si", 0.5, 0.3333, 0.4419], ["Si", 0.6667, 0.6667, 0.4419], ["Si", 0.8333, 0.0, 0.4419], ["Si", 0.6667, 0.1667, 0.4419], ["Si", 0.8333, 0.5, 0.4419], ["Si", 0.0, 0.8333, 0.4419], ["Si", 0.0, 0.3333, 0.4419], ["C", 1.0, 0.5, 0.428], ["C", 0.1667, 0.8333, 0.428], ["C", 0.0, 0.0, 0.428], ["C", 0.1667, 0.3333, 0.428], ["C", 0.3333, 0.6667, 0.428], ["C", 0.3333, 0.1667, 0.428], ["C", 0.5, 0.5, 0.428], ["C", 0.6667, 0.8333, 0.428], ["C", 0.5, 1.0, 0.428], ["C", 0.6667, 0.3333, 0.428], ["C", 0.8333, 0.6667, 0.428], ["C", 0.8333, 0.1667, 0.428], ["Si", 1.0, 0.5, 0.3859], ["Si", 0.1667, 0.8333, 0.3859], ["Si", 0.0, 0.0, 0.3859], ["Si", 0.1667, 0.3333, 0.3859], ["Si", 0.3333, 0.6667, 0.3859], ["Si", 0.3333, 0.1667, 0.3859], ["Si", 0.5, 0.5, 0.3859], ["Si", 0.6667, 0.8333, 0.3859], ["Si", 0.5, 1.0, 0.3859], ["Si", 0.6667, 0.3333, 0.3859], ["Si", 0.8333, 0.6667, 0.3859], ["Si", 0.8333, 0.1667, 0.3859], ["C", 0.1667, 0.6667, 0.3718], ["C", 0.3333, 0.0, 0.3718], ["C", 0.1667, 0.1667, 0.3718], ["C", 0.3333, 0.5, 0.3718], ["C", 0.5, 0.8333, 0.3718], ["C", 0.5, 0.3333, 0.3718], ["C", 0.6667, 0.6667, 0.3718], ["C", 0.8333, 0.0, 0.3718], ["C", 0.6667, 0.1667, 0.3718], ["C", 0.8333, 0.5, 0.3718], ["C", 0.0, 0.8333, 0.3718], ["C", 0.0, 0.3333, 0.3718], ["H", 0.1667, 0.6667, 0.348], ["H", 0.3333, 0.0, 0.348], ["H", 0.1667, 0.1667, 0.348], ["H", 0.3333, 0.5, 0.348], ["H", 0.5, 0.8333, 0.348], ["H", 0.5, 0.3333, 0.348], ["H", 0.6667, 0.6667, 0.348], ["H", 0.8333, 0.0, 0.348], ["H", 0.6667, 0.1667, 0.348], ["H", 0.8333, 0.5, 0.348], ["H", 0.0, 0.8333, 0.348], ["H", 0.0, 0.3333, 0.348], ["Si", 0.9992, 0.4994, 0.9981], ["Si", 0.1678, 0.832, 0.9999], ["Si", 0.9983, 0.9952, 0.0001], ["Si", 0.1685, 0.3327, 0.9994], ["Si", 0.3345, 0.6657, 0.0016], ["Si", 0.3309, 0.1637, 0.9991], ["Si", 0.5034, 0.4961, 0.0028], ["Si", 0.6661, 0.8283, 0.0009], ["Si", 0.5009, 0.9963, 0.9994], ["Si", 0.6607, 0.3237, 0.9982], ["Si", 0.835, 0.6636, 0.0015], ["Si", 0.835, 0.1638, 0.9986], ["C", 0.167, 0.6646, 0.0137], ["C", 0.3348, 0.9989, 0.0132], ["C", 0.1649, 0.1641, 0.0133], ["C", 0.335, 0.4983, 0.0144], ["C", 0.5013, 0.8315, 0.0143], ["C", 0.4981, 0.3279, 0.0142], ["C", 0.6692, 0.6646, 0.0149], ["C", 0.8324, 0.9961, 0.0136], ["C", 0.6677, 0.1627, 0.0132], ["C", 0.8302, 0.494, 0.013], ["C", 0.0008, 0.8309, 0.0144], ["C", 0.0012, 0.3332, 0.0124], ["Si", 0.1664, 0.6661, 0.0558], ["Si", 0.3337, 1.0, 0.0556], ["Si", 0.1663, 0.1663, 0.0557], ["Si", 0.333, 0.4993, 0.0564], ["Si", 0.5005, 0.8336, 0.0563], ["Si", 0.4995, 0.3317, 0.0561], ["Si", 0.6675, 0.6666, 0.0567], ["Si", 0.833, 0.9994, 0.0558], ["Si", 0.6669, 0.166, 0.0554], ["Si", 0.8324, 0.4981, 0.0555], ["Si", 0.0003, 0.833, 0.0562], ["Si", 0.0001, 0.3336, 0.0552], ["C", 0.1667, 0.5, 0.0699], ["C", 0.3333, 0.8333, 0.0699], ["C", 0.1667, 1.0, 0.0699], ["C", 0.3333, 0.3333, 0.0699], ["C", 0.5, 0.6667, 0.0699], ["C", 0.5, 0.1667, 0.0699], ["C", 0.6667, 0.5, 0.0699], ["C", 0.8333, 0.8333, 0.0699], ["C", 0.6667, 1.0, 0.0699], ["C", 0.8333, 0.3333, 0.0699], ["C", 0.0, 0.6667, 0.0699], ["C", 0.0, 0.1667, 0.0699], ["Si", 0.1667, 0.5, 0.1121], ["Si", 0.3333, 0.8333, 0.1121], ["Si", 0.1667, 1.0, 0.1121], ["Si", 0.3333, 0.3333, 0.1121], ["Si", 0.5, 0.6667, 0.1121], ["Si", 0.5, 0.1667, 0.1121], ["Si", 0.6667, 0.5, 0.1121], ["Si", 0.8333, 0.8333, 0.1121], ["Si", 0.6667, 1.0, 0.1121], ["Si", 0.8333, 0.3333, 0.1121], ["Si", 0.0, 0.6667, 0.1121], ["Si", 0.0, 0.1667, 0.1121], ["C", 0.1667, 0.6667, 0.1261], ["C", 0.3333, 0.0, 0.1261], ["C", 0.1667, 0.1667, 0.1261], ["C", 0.3333, 0.5, 0.1261], ["C", 0.5, 0.8333, 0.1261], ["C", 0.5, 0.3333, 0.1261], ["C", 0.6667, 0.6667, 0.1261], ["C", 0.8333, 0.0, 0.1261], ["C", 0.6667, 0.1667, 0.1261], ["C", 0.8333, 0.5, 0.1261], ["C", 0.0, 0.8333, 0.1261], ["C", 0.0, 0.3333, 0.1261], ["Si", 0.1667, 0.6667, 0.1682], ["Si", 0.3333, 0.0, 0.1682], ["Si", 0.1667, 0.1667, 0.1682], ["Si", 0.3333, 0.5, 0.1682], ["Si", 0.5, 0.8333, 0.1682], ["Si", 0.5, 0.3333, 0.1682], ["Si", 0.6667, 0.6667, 0.1682], ["Si", 0.8333, 0.0, 0.1682], ["Si", 0.6667, 0.1667, 0.1682], ["Si", 0.8333, 0.5, 0.1682], ["Si", 0.0, 0.8333, 0.1682], ["Si", 0.0, 0.3333, 0.1682], ["C", 1.0, 0.5, 0.1821], ["C", 0.1667, 0.8333, 0.1821], ["C", 0.0, 0.0, 0.1821], ["C", 0.1667, 0.3333, 0.1821], ["C", 0.3333, 0.6667, 0.1821], ["C", 0.3333, 0.1667, 0.1821], ["C", 0.5, 0.5, 0.1821], ["C", 0.6667, 0.8333, 0.1821], ["C", 0.5, 1.0, 0.1821], ["C", 0.6667, 0.3333, 0.1821], ["C", 0.8333, 0.6667, 0.1821], ["C", 0.8333, 0.1667, 0.1821], ["Si", 1.0, 0.5, 0.2242], ["Si", 0.1667, 0.8333, 0.2242], ["Si", 0.0, 0.0, 0.2242], ["Si", 0.1667, 0.3333, 0.2242], ["Si", 0.3333, 0.6667, 0.2242], ["Si", 0.3333, 0.1667, 0.2242], ["Si", 0.5, 0.5, 0.2242], ["Si", 0.6667, 0.8333, 0.2242], ["Si", 0.5, 1.0, 0.2242], ["Si", 0.6667, 0.3333, 0.2242], ["Si", 0.8333, 0.6667, 0.2242], ["Si", 0.8333, 0.1667, 0.2242], ["C", 0.1667, 0.6667, 0.2382], ["C", 0.3333, 0.0, 0.2382], ["C", 0.1667, 0.1667, 0.2382], ["C", 0.3333, 0.5, 0.2382], ["C", 0.5, 0.8333, 0.2382], ["C", 0.5, 0.3333, 0.2382], ["C", 0.6667, 0.6667, 0.2382], ["C", 0.8333, 0.0, 0.2382], ["C", 0.6667, 0.1667, 0.2382], ["C", 0.8333, 0.5, 0.2382], ["C", 0.0, 0.8333, 0.2382], ["C", 0.0, 0.3333, 0.2382], ["H", 0.1667, 0.6667, 0.2621], ["H", 0.3333, 0.0, 0.2621], ["H", 0.1667, 0.1667, 0.2621], ["H", 0.3333, 0.5, 0.2621], ["H", 0.5, 0.8333, 0.2621], ["H", 0.5, 0.3333, 0.2621], ["H", 0.6667, 0.6667, 0.2621], ["H", 0.8333, 0.0, 0.2621], ["H", 0.6667, 0.1667, 0.2621], ["H", 0.8333, 0.5, 0.2621], ["H", 0.0, 0.8333, 0.2621], ["H", 0.0, 0.3333, 0.2621], ["O", 0.169, 0.8447, 0.6469], ["Hf", 0.4745, 0.6708, 0.6711], ["O", 0.2103, 0.4066, 0.8037], ["O", 0.2936, 0.6909, 0.9044], ["O", 0.2578, 0.7104, 0.8034], ["O", 0.5491, 0.8342, 0.6981], ["O", 0.1184, 0.3501, 0.7424], ["O", 0.0043, 0.5242, 0.6489], ["O", 0.2754, 0.2873, 0.6949], ["O", 0.656, 0.8079, 0.9636], ["O", 0.9821, 0.6823, 0.7929], ["O", 0.049, 0.1215, 0.9135], ["O", 0.2685, 0.5909, 0.6953], ["Ga", 0.6745, 0.6577, 0.9443], ["O", 0.0907, 0.5226, 0.8514], ["Hf", 0.446, 0.8552, 0.826], ["O", 0.1372, 0.0918, 0.7641], ["O", 0.6475, 0.8295, 0.6455], ["Ga", 0.5493, 0.1017, 0.7356], ["O", 0.3894, 0.3507, 0.7448], ["O", 0.486, 0.6175, 0.9196], ["Hf", 0.4939, 0.8251, 0.9331], ["O", 0.3987, 0.1057, 0.7581], ["O", 0.4987, 0.0039, 0.6471], ["Ga", 0.1651, 0.6789, 0.6725], ["Hf", 0.8047, 0.9552, 0.8325], ["Ga", 0.8568, 0.8872, 0.7297], ["O", 0.7762, 0.3895, 0.8202], ["O", 0.848, 0.6768, 0.6477], ["O", 0.2766, 0.0233, 0.9129], ["O", 0.8134, 0.793, 0.8079], ["Ga", 0.2506, 0.8501, 0.8961], ["Ga", 0.0061, 0.6748, 0.9448], ["O", 0.4452, 0.157, 0.7016], ["Ga", 0.1164, 0.7335, 0.8271], ["O", 0.9661, 0.4384, 0.767], ["O", 0.3695, 0.6048, 0.7492], ["Hf", 0.8958, 0.2591, 0.733], ["O", 0.6003, 0.5041, 0.8467], ["Ga", 0.0972, 0.1669, 0.6736], ["O", 0.3241, 0.1598, 0.9624], ["Hf", 0.4138, 0.4698, 0.8237], ["O", 0.8408, 0.1585, 0.9629], ["Ga", 0.8904, 0.0635, 0.9363], ["O", 0.3349, 0.2501, 0.8123], ["O", 0.9474, 0.1593, 0.697], ["Hf", 0.1825, 0.541, 0.7727], ["Ga", 0.1574, 0.2187, 0.7946], ["O", 0.9285, 0.6678, 0.8467], ["Hf", 0.9535, 0.6007, 0.7412], ["O", 0.4207, 0.6606, 0.84], ["Ga", 0.8947, 0.744, 0.8807], ["O", 0.3494, 0.6656, 0.9645], ["O", 0.8351, 0.6668, 0.9638], ["Ga", 0.3544, 0.0072, 0.6696], ["O", 0.6771, 0.4733, 0.7029], ["O", 0.8567, 0.8823, 0.867], ["O", 0.3312, 0.4401, 0.8707], ["O", 0.2948, 0.849, 0.6949], ["Ga", 0.8387, 0.5018, 0.676], ["O", 0.9988, 0.5165, 0.9619], ["O", 0.7094, 0.1937, 0.7633], ["O", 0.0069, 0.002, 0.6459], ["Hf", 0.2716, 0.1436, 0.7284], ["Ga", 0.9263, 0.3788, 0.8381], ["O", 0.8348, 0.0288, 0.75], ["Ga", 0.2709, 0.5811, 0.8701], ["O", 0.3224, 0.6782, 0.6442], ["O", 0.9646, 0.813, 0.7456], ["O", 0.1587, 0.3183, 0.6466], ["O", 0.7311, 0.6348, 0.9062], ["O", 0.7067, 0.9588, 0.9167], ["Ga", 0.9803, 0.842, 0.6733], ["O", 0.8379, 0.1868, 0.8285], ["O", 0.5128, 0.5049, 0.9658], ["Hf", 0.5833, 0.5349, 0.7447], ["O", 0.0008, 0.065, 0.8124], ["Ga", 0.1636, 0.0744, 0.9353], ["O", 0.9913, 0.6829, 0.694], ["O", 0.3545, 0.1701, 0.6475], ["O", 0.0383, 0.7453, 0.9063], ["O", 0.673, 0.7505, 0.7461], ["Hf", 0.7409, 0.0099, 0.6794], ["Ga", 0.3473, 0.5005, 0.9483], ["Hf", 0.5263, 0.4887, 0.8885], ["O", 0.1576, 0.829, 0.9637], ["O", 0.6952, 0.1278, 0.7085], ["Ga", 0.653, 0.056, 0.8886], ["O", 0.6729, 0.2234, 0.9009], ["Ga", 0.3574, 0.7611, 0.7239], ["O", 0.4862, 0.5365, 0.7018], ["Hf", 0.7644, 0.5776, 0.8096], ["O", 0.273, 0.8295, 0.8554], ["O", 0.623, 0.9487, 0.8557], ["Hf", 0.0111, 0.8946, 0.7876], ["Hf", 0.5039, 0.1671, 0.9293], ["O", 0.8268, 0.8667, 0.6904], ["O", 0.1893, 0.3459, 0.9626], ["O", 0.9937, 0.9899, 0.9632], ["Ga", 0.2869, 0.4451, 0.7196], ["O", 0.5589, 0.5419, 0.7918], ["O", 0.1686, 0.6844, 0.7441], ["Hf", 0.4986, 0.3626, 0.6779], ["O", 0.7521, 0.5259, 0.7633], ["O", 0.4742, 0.3205, 0.9108], ["Ga", 0.3615, 0.0997, 0.7987], ["O", 0.4963, 0.9798, 0.9626], ["O", 0.8151, 0.1457, 0.6456], ["Ga", 0.6982, 0.201, 0.8035], ["O", 0.4963, 0.5049, 0.646], ["O", 0.4854, 0.9107, 0.7495], ["O", 0.6264, 0.8963, 0.8017], ["O", 0.6704, 0.3644, 0.6493], ["O", 0.5075, 0.0773, 0.8155], ["O", 0.6318, 0.297, 0.9628], ["O", 0.1254, 0.0121, 0.6961], ["Ga", 0.6424, 0.8951, 0.7611], ["O", 0.9001, 0.4275, 0.7107], ["O", 0.1905, 0.9351, 0.8093], ["O", 0.4632, 0.9593, 0.9065]]}, "definitions": "The barrier for holes is the channel's valence edge less the insulator's, and that for electrons is the insulator's conduction edge less the channel's. By our own rule, the glass's valence edge passes over one filled level for every 20 anions, which in oxides usually puts it 0.2 to 0.7 eV under the highest, and with nitrogen can put it further. Its conduction edge passes over up to as many empty levels that are spread over fewer than ten atoms.", "run_times": ["r²SCAN and HSE06 on the channel's crystal (8 atoms): 8 s on 16 vCPUs (Intel Xeon).", "melt, quench and vibrations of the glass with PET-MAD, 6 runs (108 atoms): 5,828 to 6,264 s each on 4 vCPUs (AMD EPYC).", "r²SCAN relaxation of the glass in the DFT code, 6 runs (108 atoms): 236 to 1,474 s each on 16 vCPUs (AMD EPYC, Intel Xeon).", "levels of the glass in the DFT code, once with HSE06 and twice with dielectric-dependent PBE0, 6 runs (108 atoms): 441 to 980 s each on 16 vCPUs (AMD EPYC, Intel Xeon).", "melt and quench of the insulator on the channel with PET-MAD, 10 runs (288 atoms): 578 to 1,824 s each on 16 vCPUs (AMD EPYC, Intel Xeon).", "r²SCAN relaxation of the stack in the DFT code, 10 runs (384 atoms): 225 to 684 s each on 16 vCPUs (Intel Xeon)."]}